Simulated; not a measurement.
{"formula": "V3OF5", "space_group": "C2/m", "property": "lattice thermal conductivity", "of": {"temperature_K": 600}, "method": {"name": "the phonons' Boltzmann equation with three-phonon, four-phonon and isotope scattering but none by spins, and wave-like tunnelling between branches, on forces from r²SCAN+U", "program": "The DFT code, phono3py 4.13 and FourPhonon 1.3, with our own scripts for the force constants", "known_error": "In our test of r²SCAN near 300 K on 44 crystals that are bonded in three dimensions, it lay typically 13% above single crystals' measured values and 50% above polycrystals', and one in ten was off by a factor of 2. None of those was a metal or a magnet, or held hydrogen."}, "notes": ["The crystal is taken as perfectly ordered, and any mixing of its elements on one kind of site, as in a solid solution, would usually lower the conductivity, and greatly if their masses differ widely.", "The conductivity is a mean over directions, for the perfect lattice as it is at 0 K, whether or not that survives to this temperature.", "The force constants were fitted to the forces in 40 randomly displaced supercells, without the long-range forces of Born charges, for which the crystal's gap in r²SCAN+U is too narrow.", "The strongest bonds set the cubic forces' share, which says little of a loosely held atom.", "The carriers' medians are weighted by the heat that each mode carries, and that of the free path needn't be the product of the other two. These medians follow whichever modes still carry the heat, so more scattering can raise them.", "Branches are counted from the lowest at each wavevector.", "The phonons' mesh has 350 wavevectors, and a listed mode's share of the heat is that of all its equivalent wavevectors together. The modes nearest Γ also stand for the longer waves that the mesh misses, so their shares, and those of the lowest frequencies, depend on the mesh. The four-phonon rates are sampled at random, so the lifetime and share of a mode that is scattered mostly that way can be far off.", "Tunnelling between branches is in the conductivity, and is left out of the shares of the heat and of the medians.", "An element's sites are numbered in the order in which the structure lists them.", "The heat capacity and the diffusivity too are the vibrations' alone.", "Wavevectors q are in the reciprocal axes of the conventional cell.", "The remaining notes are on the crystal's structure and ground state.", "In our tests on five chlorides and bromides, the gap in r²SCAN with a U was up to 1.5 eV too narrow. We have tested no fluoride, whose gap may be several eV too narrow.", "r²SCAN+U can choose the wrong magnetic order, or give one to a crystal that really has none."], "values": {"conductivity_W_per_m_K": 4.5, "conductivity_by_axis_W_per_m_K": {"a": 5.1, "b": 4.0, "c": 4.2}, "principal_conductivities_W_per_m_K": [4.0, 4.1, 5.5], "isotopically_pure_conductivity_W_per_m_K": 4.5, "conductivity_in_100_nm_grains_W_per_m_K": 4.0, "conductivity_by_axis_within_one_100_nm_grain_W_per_m_K": {"a": 4.4, "b": 3.5, "c": 3.6}, "frequency_below_which_heat_is_carried_in_100_nm_grains_cm-1": {"50%": 99, "90%": 228}, "percent_of_heat_by_the_lowest_three_branches_in_100_nm_grains": 55, "lattice_thermal_diffusivity_mm2_per_s": 1.4, "isochoric_heat_capacity_MJ_per_m3_K": 3.32, "heat_carriers": {"median_free_path_nm": 9.9, "median_speed_km_per_s": 3.1, "median_lifetime_ps": 2.6, "percent_of_heat_capacity_that_carries_half_the_heat": 1.7}, "frequency_below_which_heat_is_carried_cm-1": {"50%": 88, "90%": 218}, "percent_of_heat_by_frequency_cm-1": {"0 to 50": 19, "50 to 100": 38, "100 to 150": 20, "150 to 200": 10, "200 to 250": 6, "250 to 300": 3, "over 300": 3}, "percent_of_heat_by_branch": {"1": 27, "2": 23, "3": 11, "4": 7, "5": 4, "6": 2, "7 to 54": 26}, "modes_that_carry_the_most_heat": [{"branch": 3, "at": "q = (1/5, 0, 0)", "equivalent_wavevectors": 2, "frequency_cm-1": 56, "speed_km_per_s": 6.9, "lifetime_ps": 8.4, "percent_of_heat": 2.0}, {"branch": 1, "at": "q = (1/5, 1/7, 0)", "equivalent_wavevectors": 4, "frequency_cm-1": 32, "speed_km_per_s": 3.4, "lifetime_ps": 19, "percent_of_heat": 1.9}, {"branch": 2, "at": "q = (1/5, 0, 0)", "equivalent_wavevectors": 2, "frequency_cm-1": 31, "speed_km_per_s": 4.6, "lifetime_ps": 18, "percent_of_heat": 1.9}, {"branch": 2, "at": "q = (1/5, 1/7, −1/5)", "equivalent_wavevectors": 4, "frequency_cm-1": 53, "speed_km_per_s": 6.3, "lifetime_ps": 4.5, "percent_of_heat": 1.8}, {"branch": 2, "at": "q = (0, 1/7, 0)", "equivalent_wavevectors": 2, "frequency_cm-1": 23, "speed_km_per_s": 3.3, "lifetime_ps": 32, "percent_of_heat": 1.6}, {"branch": 1, "at": "q = (0, 1/7, 1/5)", "equivalent_wavevectors": 4, "frequency_cm-1": 38, "speed_km_per_s": 3.1, "lifetime_ps": 16, "percent_of_heat": 1.5}, {"branch": 1, "at": "q = (0, 0, 1/5)", "equivalent_wavevectors": 2, "frequency_cm-1": 28, "speed_km_per_s": 3.2, "lifetime_ps": 21, "percent_of_heat": 1.4}, {"branch": 3, "at": "q = (0, 1/7, 0)", "equivalent_wavevectors": 2, "frequency_cm-1": 52, "speed_km_per_s": 7.2, "lifetime_ps": 5.8, "percent_of_heat": 1.3}], "heat_capacity_weighted_anharmonic_linewidth_percent_of_frequency": 3.6, "cubic_forces_at_classical_thermal_displacements_percent_of_harmonic": 27, "four_phonon_percent_of_heat_carrying_phonons_scattering": 16, "tunnelling_percent_of_conductivity": 18}, "structure": {"cell": {"a": 9.179, "b": 6.804, "c": 7.313, "beta": 110.74}, "sites": [["V", "2a", 0, 0, 0], ["V", "2c", 0, 0, 0.5], ["V", "4i", 0.3153, 0, 0.3382], ["V", "4i", 0.3353, 0, 0.8309], ["O", "4i", 0.0964, 0, 0.2937], ["F", "4g", 0, 0.3013, 0], ["F", "4i", 0.2324, 0, 0.0368], ["F", "4i", 0.4457, 0, 0.6336], ["F", "8j", 0.1681, 0.1999, 0.663]], "relaxed_in": "r²SCAN+U (U = 1 eV on V)", "starting_structure": "a calculated one from the Alexandria database"}, "ground_state": {"method": "r²SCAN+U", "program": "dft", "energy_above_hull_meV_per_atom": 31, "magnetic_order": "antiferromagnetic"}, "notes_on_the_results": {"notes": ["The direction of the lowest principal value lies along b.", "The forces are those of the antiferromagnetic state that was calculated, at 0 K. Its spins or orbitals then have less symmetry than the crystal, so the fit averages the force constants over their domains, and misses the harmonic forces by 2.4%. Heat that the spins carry is left out, and so is their scattering of phonons. That scattering would lower the lattice's part, above all where the spins are disordered. In our test at 300 K, MnF₂, MnO and MnTe, and NiO and Fe₂O₃ with a U, came out at 0.7 to 1.4 times their measured conductivities, but Cr₂O₃ at 3.4 times.", "The conductivity would be 17% higher without four-phonon scattering, and unchanged in the relaxation-time approximation.", "Our own correction for the longest sound waves, which phono3py's mesh samples poorly, gives 9% of the conductivity.", "The grains' walls are taken to scatter every phonon. The conductivity in grains includes 0.81 W/(m K) of tunnelling, which was calculated again with the walls' scattering added to the modes' widths. The values by axis within one grain include tunnelling.", "Tunnelling isn't calculated again for the mean values without four-phonon scattering and with one isotope of each element, but is held at 0.80 W/(m K).", "By the fitted force constants, the lowest optical mode at Γ is 63 cm⁻¹, with 96% of its kinetic energy on F (30% on F2 and 26% on F4); and the lowest mode of the waves that double the cell, at q = (0, 0, 1/2), is 65 cm⁻¹, moving the atoms mostly along b, with 58% of its kinetic energy on V (31% on V4 and 17% on V1) and 39% on F (16% on F2 and 12% on F1). A mode can be low because its atoms are heavy, so these shares needn't show which atom is held most loosely.", "A separate calculation of its harmonic spectrum, by frozen waves, found no imaginary mode at its own wavevectors."]}, "run_times": {"this_property": ["Drawing of randomly displaced supercells: 3 s on 4 vCPUs (AMD EPYC).", "r²SCAN+U single point, 42 runs (spin-polarised): from 4.3 min (108 atoms, 24 k-points) to 14 min (180 atoms, 16 k-points) on 16 vCPUs (AMD EPYC), summing to 5.9 h.", "r²SCAN+U single point, 2 runs (180 atoms, 30 k-points, spin-polarised): 12 min each on 32 vCPUs (AMD EPYC).", "phono3py and FourPhonon, phonon Boltzmann transport with three-phonon scattering and randomly sampled four-phonon processes, after a fit of force constants to given forces (18 atoms, 350 three-phonon q-points): 6.8 min on 16 vCPUs (AMD EPYC).", "Together these used 110 vCPU-hours."]}}